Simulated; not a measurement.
{"series": "the reactions of one O vacancy (at O260, a vacancy of O) in a stack of SiO₂ on GaN(1-100), by the reagent", "what_changes": "the reagent", "about": "These values are gathered from the members' own records, and the series may have further members that aren't given here. A pair of members is compared in the methods that have both. The methods disagree on it if two put it in opposite orders, each by more than any stated margin, and it's otherwise too close to tell if one is within that margin. Signs are counted likewise. A percentage is null where the mean size is within the margin. Agreement between methods doesn't show that they're right.", "quantities": [{"quantity": "the barrier from the start, in eV", "methods_and_checks": [{"for": ["H that leaves", "a proton that strips its H"], "about": "Plane-wave PAW DFT, with waves that fade out about a cutoff of 510 eV and end at 561, the one k-point (¼, ¼, ¼) and 0.01 eV of Gaussian smearing. A learned potential proposed each route, and r²SCAN and HSE06 each relaxed its ends and its elastic band, unless a member's note says otherwise. The other hybrids are single points on HSE06's path, and the other functionals on r²SCAN's. Each member has its own lowest route, so the partner atoms can differ, as well as what the series changes. A route has a start and an end. Each is this route's own local minimum, with the reactants or the products side by side, and their lowest form can lie well under it. Against 10 measured activation energies of H₂'s reaction with dangling bonds and of the H's loss, with zero-point terms, HSE06 was 0.35 eV off on average (16% of their size). That missed our marks, but beat predicting no change between like cases. The others' mean misses were: HISS 0.36 eV (17%), r²SCAN 0.39 eV (18%). At the Si and Ge of a channel, its barriers counted from H₂ in the gas were on average 0.33 eV too low (21%), and its energies to free an H atom 0.48 eV too high (18%). Some of the measured barriers count from H₂ dissolved in the oxide, which could move that first error by 0.1 eV (6%) either way. Those are all in Si, SiGe, SiC or SiO₂, and no other material's, passivant's or step's energy was checked."}, {"for": ["H₂"], "about": "Plane-wave PAW DFT, with waves that fade out about a cutoff of 510 eV and end at 561, the one k-point (¼, ¼, ¼) and 0.01 eV of Gaussian smearing. A learned potential proposed each route, and r²SCAN and HSE06 each relaxed its ends and its elastic band, unless a member's note says otherwise. The other hybrids are single points on HSE06's path, and the other functionals on r²SCAN's. Each member has its own lowest route, so the partner atoms can differ, as well as what the series changes. A route has a start and an end. Each is this route's own local minimum, with the reactants or the products side by side, and their lowest form can lie well under it. A site alone was relaxed once from the clean stack's structure, with no search for lower forms. Against 10 measured activation energies of H₂'s reaction with dangling bonds and of the H's loss, with zero-point terms, HSE06 was 0.35 eV off on average (16% of their size). That missed our marks, but beat predicting no change between like cases. The others' mean misses were: HISS 0.36 eV (17%), r²SCAN 0.39 eV (18%). At the Si and Ge of a channel, its barriers counted from H₂ in the gas were on average 0.33 eV too low (21%), and its energies to free an H atom 0.48 eV too high (18%). Some of the measured barriers count from H₂ dissolved in the oxide, which could move that first error by 0.1 eV (6%) either way. Those are all in Si, SiGe, SiC or SiO₂, and no other material's, passivant's or step's energy was checked."}], "members": [{"member": "H that leaves", "note": "The step is H in the O vacancy → the vacancy + H on a nearby anion, in a cell of charge +1.", "HSE06": 1.45, "HISS": 1.67, "r²SCAN": 1.43}, {"member": "H₂", "note": "The step is the O vacancy + H₂ → 2 H on its cations. In HSE06 and r²SCAN the program warned that an end may lie above its minimum, which would make the barrier from it too low. In HSE06 the path dips at least 0.12 eV under its start on that side of the top, so the barrier from that dip is higher. In r²SCAN the path passes a well of at least 0.32 eV, so it is more than one step, and only one of its tops was climbed. In r²SCAN the path dips at least 0.32 eV under its end on that side of the top, so the barrier from that dip is higher. The two paths differ in whether Ga153–H270 changes, so some of the functionals' spread may come from that. HSE06's end relaxed to another structure than r²SCAN's, with an atom over 0.7 Å away, so their reaction energies and the barriers from there can't be compared.", "HSE06": 1.71, "HISS": 1.86, "r²SCAN": 1.68, "r²SCAN+rVV10": 1.68, "RPBE": 1.62}, {"member": "a proton that strips its H", "note": "The step is H in the O vacancy + H on a nearby anion → the vacancy + H₂, in a cell of charge +2. In HSE06 and r²SCAN the end's H₂ is stretched, so it is bound to the site and not free.", "HSE06": 0.46, "HISS": 0.53, "r²SCAN": 0.47}], "agreement": {"margin": 0.05, "all methods": {"on_each_member's_sign": {"agree": 3, "disagree": 0}, "on_each_pair's_order": {"agree": 3, "disagree": 0}}, "HISS against HSE06": {"on_each_member's_sign": {"agree": 3, "disagree": 0}, "on_each_pair's_order": {"agree": 3, "disagree": 0}, "mean_difference": 0.147, "mean_absolute_difference_as_percent_of_the_mean_size": 12.2, "mean_absolute_difference_in_changes_between_members_as_percent_of_their_mean_size": 12.0}, "r²SCAN against HSE06": {"on_each_member's_sign": {"agree": 3, "disagree": 0}, "on_each_pair's_order": {"agree": 3, "disagree": 0}, "mean_difference": -0.0133, "mean_absolute_difference_as_percent_of_the_mean_size": 1.7, "mean_absolute_difference_in_changes_between_members_as_percent_of_their_mean_size": 3.2}}}, {"quantity": "the reverse barrier, in eV", "methods_and_checks": [{"for": ["H that leaves", "a proton that strips its H"], "about": "Plane-wave PAW DFT, with waves that fade out about a cutoff of 510 eV and end at 561, the one k-point (¼, ¼, ¼) and 0.01 eV of Gaussian smearing. A learned potential proposed each route, and r²SCAN and HSE06 each relaxed its ends and its elastic band, unless a member's note says otherwise. The other hybrids are single points on HSE06's path, and the other functionals on r²SCAN's. Each member has its own lowest route, so the partner atoms can differ, as well as what the series changes. A route has a start and an end. Each is this route's own local minimum, with the reactants or the products side by side, and their lowest form can lie well under it. Against 10 measured activation energies of H₂'s reaction with dangling bonds and of the H's loss, with zero-point terms, HSE06 was 0.35 eV off on average (16% of their size). That missed our marks, but beat predicting no change between like cases. The others' mean misses were: HISS 0.36 eV (17%), r²SCAN 0.39 eV (18%). At the Si and Ge of a channel, its barriers counted from H₂ in the gas were on average 0.33 eV too low (21%), and its energies to free an H atom 0.48 eV too high (18%). Some of the measured barriers count from H₂ dissolved in the oxide, which could move that first error by 0.1 eV (6%) either way. Those are all in Si, SiGe, SiC or SiO₂, and no other material's, passivant's or step's energy was checked."}, {"for": ["H₂"], "about": "Plane-wave PAW DFT, with waves that fade out about a cutoff of 510 eV and end at 561, the one k-point (¼, ¼, ¼) and 0.01 eV of Gaussian smearing. A learned potential proposed each route, and r²SCAN and HSE06 each relaxed its ends and its elastic band, unless a member's note says otherwise. The other hybrids are single points on HSE06's path, and the other functionals on r²SCAN's. Each member has its own lowest route, so the partner atoms can differ, as well as what the series changes. A route has a start and an end. Each is this route's own local minimum, with the reactants or the products side by side, and their lowest form can lie well under it. A site alone was relaxed once from the clean stack's structure, with no search for lower forms. Against 10 measured activation energies of H₂'s reaction with dangling bonds and of the H's loss, with zero-point terms, HSE06 was 0.35 eV off on average (16% of their size). That missed our marks, but beat predicting no change between like cases. The others' mean misses were: HISS 0.36 eV (17%), r²SCAN 0.39 eV (18%). At the Si and Ge of a channel, its barriers counted from H₂ in the gas were on average 0.33 eV too low (21%), and its energies to free an H atom 0.48 eV too high (18%). Some of the measured barriers count from H₂ dissolved in the oxide, which could move that first error by 0.1 eV (6%) either way. Those are all in Si, SiGe, SiC or SiO₂, and no other material's, passivant's or step's energy was checked."}], "members": [{"member": "H that leaves", "note": "The step is H in the O vacancy → the vacancy + H on a nearby anion, in a cell of charge +1.", "HSE06": 0.44, "HISS": 0.55, "r²SCAN": 0.34}, {"member": "H₂", "note": "The step is the O vacancy + H₂ → 2 H on its cations. The two functionals' paths differ, so only the values on HSE06's are given here. In HSE06 and r²SCAN the program warned that an end may lie above its minimum, which would make the barrier from it too low. In HSE06 the path dips at least 0.12 eV under its start on that side of the top, so the barrier from that dip is higher. In r²SCAN the path passes a well of at least 0.32 eV, so it is more than one step, and only one of its tops was climbed. In r²SCAN the path dips at least 0.32 eV under its end on that side of the top, so the barrier from that dip is higher. The two paths differ in whether Ga153–H270 changes, so some of the functionals' spread may come from that. HSE06's end relaxed to another structure than r²SCAN's, with an atom over 0.7 Å away, so their reaction energies and the barriers from there can't be compared.", "HSE06": 1.06, "HISS": 1.19}, {"member": "a proton that strips its H", "note": "The step is H in the O vacancy + H on a nearby anion → the vacancy + H₂, in a cell of charge +2. In HSE06 and r²SCAN the end's H₂ is stretched, so it is bound to the site and not free.", "HSE06": 0.62, "HISS": 0.68, "r²SCAN": 0.69}], "agreement": {"margin": 0.05, "all methods": {"on_each_member's_sign": {"agree": 3, "disagree": 0}, "on_each_pair's_order": {"agree": 3, "disagree": 0}}, "HISS against HSE06": {"on_each_member's_sign": {"agree": 3, "disagree": 0}, "on_each_pair's_order": {"agree": 3, "disagree": 0}, "mean_difference": 0.1, "mean_absolute_difference_as_percent_of_the_mean_size": 14.2, "mean_absolute_difference_in_changes_between_members_as_percent_of_their_mean_size": 11.3}, "r²SCAN against HSE06": {"on_each_member's_sign": {"agree": 2, "disagree": 0}, "on_each_pair's_order": {"agree": 1, "disagree": 0}, "mean_difference": -0.015, "mean_absolute_difference_as_percent_of_the_mean_size": 16.0, "mean_absolute_difference_in_changes_between_members_as_percent_of_their_mean_size": 94.4}}}, {"quantity": "the reaction energy, in eV", "methods_and_checks": [{"for": ["H that leaves", "a proton that strips its H"], "about": "Plane-wave PAW DFT, with waves that fade out about a cutoff of 510 eV and end at 561, the one k-point (¼, ¼, ¼) and 0.01 eV of Gaussian smearing. A learned potential proposed each route, and r²SCAN and HSE06 each relaxed its ends and its elastic band, unless a member's note says otherwise. The other hybrids are single points on HSE06's path, and the other functionals on r²SCAN's. Each member has its own lowest route, so the partner atoms can differ, as well as what the series changes. A route has a start and an end. Each is this route's own local minimum, with the reactants or the products side by side, and their lowest form can lie well under it. Against 10 measured activation energies of H₂'s reaction with dangling bonds and of the H's loss, with zero-point terms, HSE06 was 0.35 eV off on average (16% of their size). That missed our marks, but beat predicting no change between like cases. The others' mean misses were: HISS 0.36 eV (17%), r²SCAN 0.39 eV (18%). At the Si and Ge of a channel, its barriers counted from H₂ in the gas were on average 0.33 eV too low (21%), and its energies to free an H atom 0.48 eV too high (18%). Some of the measured barriers count from H₂ dissolved in the oxide, which could move that first error by 0.1 eV (6%) either way. Those are all in Si, SiGe, SiC or SiO₂, and no other material's, passivant's or step's energy was checked."}, {"for": ["H₂"], "about": "Plane-wave PAW DFT, with waves that fade out about a cutoff of 510 eV and end at 561, the one k-point (¼, ¼, ¼) and 0.01 eV of Gaussian smearing. A learned potential proposed each route, and r²SCAN and HSE06 each relaxed its ends and its elastic band, unless a member's note says otherwise. The other hybrids are single points on HSE06's path, and the other functionals on r²SCAN's. Each member has its own lowest route, so the partner atoms can differ, as well as what the series changes. A route has a start and an end. Each is this route's own local minimum, with the reactants or the products side by side, and their lowest form can lie well under it. A site alone was relaxed once from the clean stack's structure, with no search for lower forms. Against 10 measured activation energies of H₂'s reaction with dangling bonds and of the H's loss, with zero-point terms, HSE06 was 0.35 eV off on average (16% of their size). That missed our marks, but beat predicting no change between like cases. The others' mean misses were: HISS 0.36 eV (17%), r²SCAN 0.39 eV (18%). At the Si and Ge of a channel, its barriers counted from H₂ in the gas were on average 0.33 eV too low (21%), and its energies to free an H atom 0.48 eV too high (18%). Some of the measured barriers count from H₂ dissolved in the oxide, which could move that first error by 0.1 eV (6%) either way. Those are all in Si, SiGe, SiC or SiO₂, and no other material's, passivant's or step's energy was checked."}], "members": [{"member": "H that leaves", "note": "The step is H in the O vacancy → the vacancy + H on a nearby anion, in a cell of charge +1.", "HSE06": 1.01, "HISS": 1.12, "r²SCAN": 1.09}, {"member": "H₂", "note": "The step is the O vacancy + H₂ → 2 H on its cations. The two functionals' paths differ, so only the values on HSE06's are given here. In HSE06 and r²SCAN the program warned that an end may lie above its minimum, which would make the barrier from it too low. In HSE06 the path dips at least 0.12 eV under its start on that side of the top, so the barrier from that dip is higher. In r²SCAN the path passes a well of at least 0.32 eV, so it is more than one step, and only one of its tops was climbed. In r²SCAN the path dips at least 0.32 eV under its end on that side of the top, so the barrier from that dip is higher. The two paths differ in whether Ga153–H270 changes, so some of the functionals' spread may come from that. HSE06's end relaxed to another structure than r²SCAN's, with an atom over 0.7 Å away, so their reaction energies and the barriers from there can't be compared.", "HSE06": 0.66, "HISS": 0.66}, {"member": "a proton that strips its H", "note": "The step is H in the O vacancy + H on a nearby anion → the vacancy + H₂, in a cell of charge +2. In HSE06 and r²SCAN the end's H₂ is stretched, so it is bound to the site and not free.", "HSE06": -0.16, "HISS": -0.15, "r²SCAN": -0.22}], "agreement": {"margin": 0.05, "all methods": {"on_each_member's_sign": {"agree": 3, "disagree": 0}, "on_each_pair's_order": {"agree": 3, "disagree": 0}}, "HISS against HSE06": {"on_each_member's_sign": {"agree": 3, "disagree": 0}, "on_each_pair's_order": {"agree": 3, "disagree": 0}, "mean_difference": 0.04, "mean_absolute_difference_as_percent_of_the_mean_size": 6.6, "mean_absolute_difference_in_changes_between_members_as_percent_of_their_mean_size": 9.4}, "r²SCAN against HSE06": {"on_each_member's_sign": {"agree": 2, "disagree": 0}, "on_each_pair's_order": {"agree": 1, "disagree": 0}, "mean_difference": 0.01, "mean_absolute_difference_as_percent_of_the_mean_size": 12.0, "mean_absolute_difference_in_changes_between_members_as_percent_of_their_mean_size": 12.0}}}]}